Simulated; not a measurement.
{"formula": "Zn2Cr2O7", "space_group": "C2/c", "property": "magnetic ground state among collinear orders", "method": {"name": "r²SCAN+U (U = 1 eV on Cr)", "program": "dft", "known_error": "On oxides and halides with a U in our tests, it told rightly whether a magnet has a net moment or is an antiferromagnet in 158 of 184, missed measured ordered moments by 0.3 μB on average, and gave an order to 10 of 11 that really have none. Its competing phases and elements may have used any of our builds. Put on one zero, their energies agreed within 0.13 meV per atom in nine of ten, but about one magnetic run in fifty ended in another state."}, "notes": ["The moments are spins alone, and a site's is that within a sphere whose radius is about 0.4 of its atom's shortest bond.", "A label such as O1 counts that element's sites, in the structure's order.", "The polarisation is averaged over about 0.1 eV."], "caution": "Some of these results are doubtful; see the notes after them.", "structure": {"cell": {"a": 7.151, "b": 8.328, "c": 9.899, "beta": 109.38}, "sites": [["Zn", "8f", 0.044, 0.1786, 0.484], ["Cr", "8f", 0.2079, 0.5026, 0.7041], ["O", "4e", 0, 0.5419, 0.25], ["O", "8f", 0.0989, 0.0143, 0.6382], ["O", "8f", 0.1669, 0.3311, 0.1091], ["O", "8f", 0.2382, 0.3431, 0.6049]], "relaxed_in": "r²SCAN+U (U = 1 eV on Cr)", "starting_structure": "a calculated one from the Alexandria database"}, "values": {"magnetic_order": "ferromagnetic", "kind_of_order_is_decided_in_this_method": true, "net_moment_μB_per_formula_unit": 2.0, "magnetisation_T": 0.17, "site_moments_μB": {"Cr": 0.84, "O1": -0.1, "O3": -0.04}, "spin_polarisation_at_fermi_level_percent": 100, "whole_band_gap_of_the_insulating_spin_eV": 2.91, "list_of_orders": [{"order": "parallel spins", "energy_meV_per_magnetic_atom": 0}, {"order": "spins opposed in none of the Cr–Cr pairs at 3.38 Å, none at 3.97 Å, none at 4.15 Å and all at 4.26 Å", "energy_meV_per_magnetic_atom": 8.3}, {"order": "spins opposed in none of the Cr–Cr pairs at 3.38 Å, none at 3.97 Å, all at 4.15 Å and none at 4.26 Å", "energy_meV_per_magnetic_atom": 9.6}, {"order": "spins opposed in none of the Cr–Cr pairs at 3.38 Å, all at 3.97 Å, half at 4.15 Å and half at 4.26 Å", "energy_meV_per_magnetic_atom": 10.2}, {"order": "spins opposed in all of the Cr–Cr pairs at 3.38 Å, all at 3.97 Å, none at 4.15 Å and none at 4.26 Å", "energy_meV_per_magnetic_atom": 65}]}, "ground_state": {"method": "r²SCAN+U", "program": "dft", "energy_above_hull_meV_per_atom": 108}, "notes_on_the_results": {"notes": ["By their coarse meshes of k-points, the list's energies can be several meV off.", "The pairs that O bridges at over 140° are Cr–O–Cr at 3.38 Å (155°).", "This is the lowest state found from 17 collinear starts. The list's distances and energies, per Cr, are from rougher runs with fewer k-points, on the structure relaxed from parallel spins. The list leaves out further states, from +13.7 up.", "The electrons with a U may settle in several states, and this is the lowest that a search found in this cell.", "It is a half-metal, with its gap in the minority spin.", "The crystal comes out as a metal with its U, which suits insulators: a U favours moments, and an order of charges or orbitals that would open a gap can be missed."]}}